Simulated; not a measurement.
{"formula": "Ba2AgAuAs2", "space_group": "P-6m2", "property": "optical response and colour of a metal", "method": {"name": "r²SCAN+rVV10", "program": "dft", "known_error": "In our tests on 21 metals, its reflectance near 633 nm missed the measured one by 4 percentage points in the median, but by 19 to 28 in copper, TiN and AuAl₂, and in an earlier test by 38 in VN."}, "notes": ["The spectrum is that of independent particles, without local fields or spin–orbit coupling. The free electrons' damping isn't calculated, but taken as 0.1 eV. The transitions between bands are smeared by 0.1 eV, and their lifetimes, which would smooth peaks and dips, are left out.", "A reflectance is a flat surface's at normal incidence, and the colour is that of its mirror reflection in daylight. They and ε are means over polarisations. The film is free-standing and has that mean ε, and the sunlight is AM1.5G. The sphere is far smaller than the wavelength, and a value for a range is a mean over photon energy."], "caution": "Some of these results are doubtful; see the notes after them.", "structure": {"cell": {"a": 4.578, "c": 8.975}, "sites": [["Ba", "2g", 0, 0, 0.2506], ["Ag", "1c", "1/3", "2/3", 0], ["Au", "1f", "2/3", "1/3", 0.5], ["As", "1d", "1/3", "2/3", 0.5], ["As", "1e", "2/3", "1/3", 0]], "relaxed_in": "r²SCAN+rVV10", "starting_structure": "a calculated one from the Open Quantum Materials Database"}, "values": {"unscreened_plasma_energy_of_free_electrons_eV": null, "polarisation_of_plasmon_and_onset": "none, as they are those of the mean ε", "lowest_plasmon_eV": null, "interband_onset_eV": null, "reflectance_percent": {"450 nm": 41, "550 nm": 47, "633 nm": 42, "650 nm": 41}, "permittivity_at_633_nm": {"ε1": 16, "ε2": 10}, "interband_ε2": {"0.5 eV": 7.0, "0.75 eV": 6.8, "1 eV": 5.2, "1.25 eV": 4.5, "1.5 eV": 6.4, "2 eV": 11, "3 eV": 10, "5 eV": 7.3}, "colour_CIELAB": {"L*": 74, "a*": -6, "b*": 5, "C*": 8}, "sunlight_absorbed_by_an_opaque_piece_percent": 61, "daylight_through_a_10_nm_film_percent": 26, "width_of_hyperbolic_range_eV": 0.0, "absorption_of_a_small_sphere_in_water_um2_per_um3": {"400 to 700 nm": 13, "700 to 1350 nm": 2.0}, "mean_interband_ε2_from_800_to_2500_nm": 5.9}, "ground_state": {"method": "r²SCAN+rVV10", "program": "dft", "energy_above_hull_meV_per_atom": 1, "magnetic_order": "none"}, "notes_on_the_results": {"notes": ["In this method it is a semimetal, whose few free carriers depend on how the Fermi level is smeared. Their plasma energy comes out about 0.7 eV (0.8 across c and 0.2 along c), which is too rough to count as a value, and the plasmon gets none either.", "Up to 8 eV, the mean ε₂ of the transitions between bands has a local peak of 19 at 2.3 eV. It is already over 1 at 0.3 eV, the lowest energy that is looked at, so no onset is given.", "At 633 nm, depending on the polarisation, it reflects 45% across c and 35% along c, a contrast of 10 points.", "The absorption of a small sphere of it in water has no strong, clear peak between 0.5 and 5 eV, but rises to 57 μm² per μm³ by 5 eV. The sphere's plasmon needs ε₁ near −3.5 and a small ε₂.", "From 5.39 eV to 7.09 eV, ε₁ is negative for one polarisation and positive for another, and that is the widest of several such stretches. But to count as hyperbolic it has to be larger in size than ε₂ in both, and no such range is 0.05 eV wide. Within that stretch it comes nearest at 6.85 eV, where ε is −0.86 + 5.0i across c and 0.85 + 5.2i along c."]}, "run_times": {"this_property": ["r²SCAN+rVV10 single point with independent-particle optics (6 atoms, 500 k-points, 100 bands, k·p interpolation between the k-points): 61 s on 4 vCPUs (AMD EPYC)."]}}